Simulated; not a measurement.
{"formula": "Cu3(AsO4)2", "space_group": "P-1", "property": "pair of antisites", "of": {"defect": "As and Cu on each other's sites", "charge": 0}, "method": {"name": "r²SCAN supercell, relaxed in a fixed cell", "program": "dft", "known_error": "It wasn't checked against measurement; in our tests larger cells changed it by up to 0.52 eV, and may change it by more where the two atoms aren't neighbours or leave their sites."}, "notes": ["Two nearby atoms of unlike elements, from among As and Cu, were exchanged in an antiferromagnetic supercell of 104 atoms that repeats every 11.0 Å, and all atoms were relaxed in the fixed cell.", "Only the neutral defect was calculated, though in a crystal with a gap a charged one may cost less.", "An element's sites are numbered in the order in which the structure lists them.", "The remaining notes are on the crystal's structure and ground state.", "r²SCAN can choose the wrong magnetic order, or give one to a crystal that really has none."], "caution": "Some of these results are doubtful; see the notes after them.", "values": {"energy_to_exchange_two_nearby_atoms_eV": 3.76}, "structure": {"cell": {"a": 5.038, "b": 5.499, "c": 6.344, "alpha": 71.34, "beta": 86.68, "gamma": 68.29}, "sites": [["Cu", "1a", 0, 0, 0], ["Cu", "2i", 0.2623, 0.1997, 0.3288], ["As", "2i", 0.3616, 0.346, 0.7825], ["O", "2i", 0.1426, 0.6635, 0.6392], ["O", "2i", 0.2157, 0.2127, 0.0236], ["O", "2i", 0.315, 0.6551, 0.1607], ["O", "2i", 0.3789, 0.1232, 0.6379]], "relaxed_in": "r²SCAN", "starting_structure": "a calculated one from the Materials Project"}, "ground_state": {"method": "r²SCAN", "program": "dft", "energy_above_hull_meV_per_atom": 0, "magnetic_order": "antiferromagnetic"}, "notes_on_the_results": {"notes": ["Those differ slightly, which adds to the error of any difference between the runs, and can by itself fail a check.", "The cheapest pair is As–Cu2 (3.54 Å), whose exchange takes 3.76 eV.", "The mean distance to the atoms that were nearest to each site goes from 1.70 to 1.94 Å with Cu on As's site (4 O, which end at 1.85 to 2.11 Å) and from 1.94 to 1.97 Å with As on Cu2's site (4 O). The distances that shorten by 0.4 Å or more, to under 3.6 Å, are 1 As–O from 3.38 to 1.75 Å, 1 As–O from 2.50 to 1.75 Å, 1 Cu–O from 2.50 to 1.99 Å, 1 As–Cu from 3.54 to 2.82 Å, 1 As–Cu from 3.54 to 3.02 Å, 1 Cu–O from 3.27 to 2.39 Å and 15 more, which may include new bonds. In all, 1 As and 1 O move by 0.7 to 1.3 Å.", "The exchanged atoms' moments: Cu +0.5 μB, against −0.7 on its own site. Each is counted in a sphere whose size follows the atom's shortest bond, so part of a change can come from that. It has a net moment of 2.00 μB. The crystal's gap in r²SCAN is 1.43 eV, and the swap leaves 7.0 electrons in it, about 0.7 eV above the valence band (from 0.5 to 0.9 eV in this cell). Its empty levels lie down to about 0.3 eV under the conduction band, and further filled levels lie up to about 0.3 eV above the valence band.", "A learned potential (PET-OMat) gave DFT its first guesses, and found no other low minimum by pushing the atoms around this pair, leaving aside any in which it goes back. Also relaxed: As–Cu2 (3.34 Å), 0.54 eV higher; As–Cu2 (3.15 Å), 0.80 eV higher. Further pairs were relaxed only with that potential, which puts As–Cu1 (3.07 Å), As–Cu2 (3.18 Å), As–Cu1 (3.19 Å) and As–Cu2 (3.35 Å) higher, though it can misrank them.", "The remaining notes are on the crystal's structure and ground state.", "Without a U, the gap in r²SCAN of a compound with moments on an open d shell can be several times too narrow."]}, "run_times": {"this_property": ["The learned potential PET-OMat, relaxations of a supercell with an antisite pair (104 atoms, 7 defect positions): 4.1 min on 16 vCPUs (AMD EPYC).", "r²SCAN relaxation in a fixed cell, 5 runs (104 atoms, 8 k-points, spin-polarised): from 1.9 min (7 steps) to 12 min (12 steps) on 16 vCPUs, summing to 29 min.", "r²SCAN single point, 4 runs (104 atoms, spin-polarised): from 63 s (8 k-points) to 4.4 min (18 k-points) on 16 vCPUs, summing to 9.4 min.", "r²SCAN single point, 2 runs (26 atoms, spin-polarised): 40 s (72 k-points) and 41 s (32 k-points) on 4 vCPUs (Intel Xeon).", "r²SCAN single point (104 atoms, 8 k-points, spin-polarised): 4.2 min on 16 vCPUs (AMD EPYC).", "Together these used 12 vCPU-hours.", "Its runs, timed or not, include those on the perfect crystal."]}}